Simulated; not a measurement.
{"formula": "K6V3Cl14", "space_group": "P3", "property": "relaxed structure and formation energy", "method": {"name": "r²SCAN+U+rVV10 (U = 1 eV on V)", "program": "dft", "known_error": "On oxides and halides with a U in our tests, it missed measured formation enthalpies by 0.03 eV per atom and volumes by 2% on average. Its competing phases and elements may have used any of our builds. Put on one zero, their energies agreed within 0.13 meV per atom in nine of ten, but about one magnetic run in fifty ended in another state."}, "notes": ["A learned potential took the relaxation's first steps, and DFT finished it. No distortion of lower symmetry was looked for, except any that an order of spins or orbitals brings, so the crystal may be unstable against one.", "The hull is built from a list of measured and predicted phases of these elements, in the same method. Most of those were relaxed by a learned potential and then loosely by DFT, which in a few left the potential's cell as it was.", "The energies of the metals with a U, and of O₂, F₂ and Cl₂, each have a shift that is fitted to measured formation enthalpies.", "A label such as K1 counts that element's sites, in the structure's order.", "The formation energy is relative to bcc K, V's fitted energy and Cl₂'s fitted energy.", "Our list of phases has no other structure of this formula, so none was compared.", "In our tests on five chlorides and bromides, the gap in r²SCAN with a U was up to 1.5 eV too narrow.", "r²SCAN+U+rVV10 can choose the wrong magnetic order, or give one to a crystal that really has none."], "caution": "Some of these results are doubtful; see the notes after them.", "structure": {"cell": {"a": 11.043, "c": 6.01}, "sites": [["K", "3d", 0.0159, 0.4589, 0], ["K", "3d", 0.3172, 0.2107, 0.4621], ["V", "1a", 0, 0, 0.0393], ["V", "1b", "1/3", "2/3", 0.5654], ["V", "1c", "2/3", "1/3", 0.7215], ["Cl", "1a", 0, 0, 0.6676], ["Cl", "1b", "1/3", "2/3", 0.1914], ["Cl", "3d", 0.0814, 0.217, 0.1713], ["Cl", "3d", 0.1991, 0.7512, 0.689], ["Cl", "3d", 0.4419, 0.2532, 0.9464], ["Cl", "3d", 0.5208, 0.1093, 0.4965]], "relaxed_in": "r²SCAN+U+rVV10 (U = 1 eV on V)", "before_relaxation": {"source": "a calculated one from the Alexandria database", "space_group": "P3", "cell": {"a": 11.179, "c": 6.555}, "sites": [["K", "3d", 0.015, 0.4582, 0], ["K", "3d", 0.3032, 0.205, 0.4737], ["V", "1a", 0, 0, 0.0396], ["V", "1b", "1/3", "2/3", 0.5691], ["V", "1c", "2/3", "1/3", 0.6739], ["Cl", "1a", 0, 0, 0.6894], ["Cl", "1b", "1/3", "2/3", 0.221], ["Cl", "3d", 0.0749, 0.2128, 0.1803], ["Cl", "3d", 0.202, 0.7486, 0.7022], ["Cl", "3d", 0.459, 0.2586, 0.8875], ["Cl", "3d", 0.5315, 0.1239, 0.4651]]}}, "values": {"formation_energy_eV_per_atom": -1.87, "energy_above_hull_meV_per_atom": 73, "band_gap_eV": 0.16, "gap_is_direct": false, "least_direct_gap_eV": 0.22, "density_g_per_cm3": 2.31, "volume_Å3_per_atom": 27.6, "magnetic_order": "ferromagnetic", "kind_of_order_is_decided_in_this_method": false, "net_moment_μB_per_formula_unit": 7.0, "dimensions_of_bonding": 3, "is_polar": true, "nearest_neighbours_Å": {"V–Cl": 2.23, "K–Cl": 2.98}, "neighbours": {"K1 and K2": "8 Cl at 2.98 to 3.39 Å", "V1 and V2": "4 Cl at 2.23 to 2.25 Å [VCl₄ tetrahedron]", "V3": "6 Cl at 2.56 Å [VCl₆ octahedron, angles 85 to 95°]", "Cl1, Cl2, Cl3 and Cl4": "1 V at 2.23 to 2.25 Å and 3 K at 3.17 to 3.39 Å", "Cl5 and Cl6": "1 V at 2.56 Å and 4 K at 2.98 to 3.33 Å"}, "shortest_distances_of_other_pairs_Å": {"K–V": 3.73}, "lowest_mixture_of_other_formulas": [{"formula": "K3VCl6", "space_group": "P2_1/c", "share_of_atoms": 0.87, "formation_energy_eV_per_atom": -1.991, "structure_is_by_analogy": true}, {"formula": "VCl2", "space_group": "P-3m1", "share_of_atoms": 0.13, "formation_energy_eV_per_atom": -1.623, "structure_is_from": "the Materials Project"}], "energy_above_that_mixture_meV_per_atom": 73}, "notes_on_the_results": {"notes": ["The lowest orders that were compared lie within 1 meV per magnetic atom of each other, so in this method the crystal would order only below about 10 K, if at all, unless other pairs of spins couple more strongly.", "The magnetic order is undecided, since the lowest states are too close to rank with confidence.", "Occupations of the d shells' natural orbitals, out of 1 for each spin, with U = 1 eV on V: V1, majority 0.99 × 2, 0.24, 0.23 × 2 and minority 0.18 × 3, 0.09 × 2; V2, majority 0.99 × 2, 0.23 × 3 and minority 0.18 × 3, 0.09 × 2; V3, majority 0.99 × 3, 0.15 × 2 and minority 0.12 × 2, 0.03 × 3.", "The electrons with a U may settle in several states, and this is the lowest that a search found in this cell.", "The band gap is indirect, from L to Γ. Both edges of the gap belong to the majority spin. The least direct gap within one spin lies at Γ."]}, "run_times": {"relaxation_and_ground_state": ["The learned potential PET-OMat, first guess at the structure, which DFT may not use (23 atoms): 7 s on 4 vCPUs (Intel Xeon).", "r²SCAN+U+rVV10 single point, 2 runs (23 atoms, spin-polarised): 4 s (16 k-points) and 4 s (72 k-points) on one H100 GPU.", "r²SCAN+U+rVV10 single point, 21 runs: from 18 s (23 atoms, 9 k-points, spin-polarised, light settings) to 2.8 min (23 atoms, 36 k-points, spin-polarised, light settings) on 4 vCPUs, summing to 25 min.", "r²SCAN+U+rVV10 single point, 6 runs (spin-polarised): from 22 s (46 atoms, 12 k-points, light settings) to 38 s (46 atoms, 36 k-points) on 16 vCPUs, summing to 3.0 min.", "r²SCAN+U+rVV10 search for the lowest filling of the orbitals (23 atoms, 9 k-points, spin-polarised, light settings): 1.9 min on 16 vCPUs (Intel Xeon).", "r²SCAN+U+rVV10 search for the lowest filling of the orbitals (23 atoms, 9 k-points, spin-polarised, light settings): 42 s on 4 vCPUs (AMD EPYC 7R13).", "r²SCAN+U+rVV10 relaxation (23 atoms, 72 k-points, spin-polarised, 11 steps): 12 s on one H100 GPU.", "r²SCAN+U+rVV10 relaxation (23 atoms, 36 k-points, spin-polarised, 2 steps): 16 s on 16 vCPUs (AMD EPYC).", "r²SCAN+U+rVV10 single point with band energies, 2 runs (23 atoms, 72 k-points, spin-polarised): 5 s (bands at 36 k-points) and 6 s (bands at 70 k-points) on one H100 GPU.", "Together these used 3.1 vCPU-hours and 31 s of an H100."]}}